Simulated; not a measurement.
{"material": "amorphous In₁₆Ge₁₂Te₇₂", "family": "selector and phase-change alloys", "design": {"base": "Te", "second": "In", "second_percent": 16, "third": "Ge", "third_percent": 12, "fourth": null, "fourth_percent": 0}, "nominal_atomic_percent": {"Ge": 12.0, "In": 16.0, "Te": 72.0}, "method": "One cell of this glass, which learned potentials quenched from the melt and DFT then relaxed. One cell's values scatter about the glass's. The melts were cooled under a load, which was chosen to bring six trial glasses near their measured densities. So fast a quench leaves more disorder than a real glass has, and the composition may really crystallise or unmix. VASP then calculated the cells in r²SCAN+rVV10 at one k-point, without spin. A cell counts as relaxed if no force is over 0.15 eV/Å. A learned potential proposes how the ions follow a strain or a field, and directions in which it slides are pinned. That can leave one cell's modulus a fifth too high. The moduli are Voigt's averages, an upper bound. Neighbours are counted within 0.4 Å of the sum of their covalent radii but not across four-membered rings, and their means are over the atoms. The mean bond length averages each kind of bond's median. The formation energy is from the elements' crystals and molecules, whose runs had their own cutoff and k-meshes, with no correction. The electrons' responses are plain r²SCAN's. The spectrum is of independent electrons on a finer mesh, with the empty bands raised by HSE06's shift. Tauc's line is fitted where α is 100,000 to 400,000 per cm. The index is at 1550 nm, from that spectrum alone. The index leaves out the defects' absorption, below the Tauc gap or under 0.25 eV in r²SCAN. A nearly gapless cell's index can be a fifth from the others'.", "check_against_measurements": {"summary": "Against measurements on chalcogenide films and glasses, this method's mean error, and its root-mean-square error in a change, were: density 3% low and 4% (32 cases, and 1 with no value); Young's modulus 14% low and 20% (32 cases); index 7% high and 11% (18 cases); dielectric constant κ 4% high and 24% (8 cases, and 2 with no value); Tauc gap 22% low and 29% (27 cases). Over amorphous materials of all sorts, they were 1% high and 2% for 50 bond lengths, and 1% high and 13% for 53 coordination numbers. Between like materials the Tauc gap did no better than predicting no change. There were too few cases to judge dielectric constant κ. No formation energy or thermal conductivity was compared.", "properties": {"density": {"bar": "met", "least_change_taken_as_resolved": "10%"}, "Young's modulus": {"bar": "missed, with an error in a change of 20%, against a bar of 13% and 44% for predicting no change", "least_change_taken_as_resolved": "22%"}, "refractive index": {"bar": "missed, with an error in a change of 11%, against a bar of 3.5% and 22% for predicting no change", "least_change_taken_as_resolved": "13%"}, "mean bond length": {"bar": "missed, with an error in a change of 2.7% among films, against a bar of 2% and 22% for predicting no change", "least_change_taken_as_resolved": "4%"}, "mean coordination number": {"bar": "missed, with an error in a change of 13% (15% among films), against a bar of 10% and 69% for predicting no change", "least_change_taken_as_resolved": "17%"}}, "failed": {"Tauc gap, between like materials": "an error in a change of 29%, against a bar of 9% and 24% for predicting no change"}}, "atoms_in_the_cell": {"Ge": 12, "In": 16, "Te": 72}, "density_g_per_cm3": 5.645, "youngs_modulus_gpa": 23.316, "mean_coordination": 2.92, "mean_bond_length_angstrom": 2.796, "formation_energy_ev_per_atom": -0.083, "bulk_modulus_gpa": 19.769, "shear_modulus_gpa": 8.944, "failures": [], "structure_from_the_learned_potential": {"cubic_cell_side_angstrom": 15.081, "positions_angstrom": {"Ge": [[6.313, 14.019, 11.555], [14.384, 3.305, 8.211], [7.287, 2.898, 5.318], [9.227, 7.25, 11.109], [14.304, 11.759, 0.09], [3.668, 3.039, 4.579], [8.829, 5.194, 7.864], [4.824, 4.642, 7.8], [5.254, 9.585, 4.115], [0.702, 10.755, 8.262], [4.458, 2.152, 12.89], [2.669, 9.268, 10.392]], "In": [[11.264, 2.541, 5.866], [7.517, 12.749, 5.491], [10.078, 0.101, 13.015], [2.639, 3.767, 0.598], [3.123, 14.211, 6.03], [5.729, 7.021, 11.279], [2.655, 6.881, 2.178], [9.392, 11.999, 10.059], [7.016, 10.379, 0.643], [14.243, 14.351, 7.275], [14.918, 11.912, 4.076], [5.09, 11.146, 8.27], [10.83, 2.377, 1.1], [6.616, 1.989, 0.839], [13.55, 13.004, 11.298], [12.368, 6.806, 8.803]], "Te": [[6.835, 3.181, 13.352], [10.651, 6.482, 6.614], [8.576, 5.941, 2.838], [4.318, 10.168, 15.003], [2.261, 11.573, 5.545], [7.259, 12.529, 2.421], [8.894, 9.612, 13.847], [13.062, 9.505, 0.471], [14.664, 7.786, 7.376], [12.996, 9.976, 4.766], [0.105, 8.841, 10.167], [13.746, 4.776, 10.197], [7.468, 8.411, 9.607], [9.957, 4.036, 14.076], [0.856, 8.478, 0.404], [3.96, 8.552, 8.262], [4.136, 0.287, 11.08], [13.373, 12.043, 8.644], [9.462, 14.46, 8.774], [13.826, 3.808, 5.629], [9.965, 10.249, 7.999], [3.137, 0.567, 3.681], [5.169, 2.163, 7.018], [10.262, 12.585, 6.466], [11.83, 2.242, 12.704], [9.822, 3.538, 3.506], [12.757, 5.818, 1.605], [2.836, 3.913, 11.78], [5.487, 4.345, 10.323], [6.39, 13.642, 14.136], [1.468, 4.434, 3.012], [12.684, 1.301, 8.453], [6.667, 11.468, 10.792], [6.676, 5.968, 6.549], [7.921, 0.377, 4.332], [4.543, 12.024, 3.388], [1.245, 11.878, 1.665], [12.532, 13.595, 0.703], [6.442, 8.187, 2.28], [13.62, 6.536, 4.928], [0.119, 6.642, 13.51], [8.163, 0.737, 10.973], [1.846, 2.771, 7.885], [9.045, 2.61, 7.575], [4.314, 5.937, 0.126], [2.585, 11.896, 10.01], [0.412, 11.761, 12.864], [3.838, 12.576, 13.805], [3.231, 8.047, 4.643], [14.975, 0.297, 1.136], [14.101, 0.713, 11.314], [0.851, 0.609, 13.537], [10.826, 0.067, 4.443], [10.747, 11.284, 0.81], [2.42, 5.6, 7.484], [3.81, 1.202, 0.214], [0.56, 3.623, 13.695], [11.557, 8.361, 11.064], [13.545, 2.625, 1.698], [5.593, 13.768, 7.401], [6.991, 9.935, 6.059], [10.937, 12.497, 12.406], [1.668, 14.831, 8.362], [9.322, 4.787, 10.382], [12.376, 5.913, 13.928], [10.813, 7.59, 2.451], [5.84, 3.74, 2.959], [3.407, 7.939, 12.489], [10.727, 11.176, 3.688], [9.054, 0.208, 0.644], [7.88, 7.014, 13.406], [13.944, 14.531, 4.53]]}}, "structure_relaxed_by_dft": {"cubic_cell_side_angstrom": 15.182, "positions_angstrom": {"Ge": [[6.286, 14.119, 11.567], [14.446, 3.252, 8.278], [7.239, 2.994, 5.332], [9.369, 7.278, 11.166], [14.325, 11.873, 0.121], [3.653, 3.181, 4.664], [8.916, 5.301, 7.9], [4.847, 4.611, 7.929], [5.322, 9.615, 4.127], [0.822, 10.841, 8.339], [4.597, 2.186, 12.972], [2.766, 9.409, 10.614]], "In": [[11.289, 2.51, 5.943], [7.461, 12.776, 5.435], [10.042, 0.132, 13.151], [2.636, 3.764, 0.587], [3.13, 14.27, 6.094], [5.86, 7.048, 11.392], [2.576, 6.983, 2.115], [9.381, 12.13, 10.125], [7.06, 10.433, 0.595], [14.288, 14.407, 7.371], [15.028, 12.084, 4.11], [5.245, 11.083, 8.284], [10.879, 2.426, 1.177], [6.661, 2.092, 0.904], [13.561, 13.13, 11.35], [12.506, 6.776, 8.867]], "Te": [[7.027, 3.213, 13.475], [10.837, 6.466, 6.606], [8.661, 6.064, 2.893], [4.378, 10.22, 14.854], [2.332, 11.612, 5.484], [7.351, 12.602, 2.339], [8.895, 9.731, 13.799], [13.07, 9.612, 0.475], [14.845, 7.7, 7.485], [13.194, 10.033, 4.763], [0.198, 8.923, 10.202], [13.852, 4.731, 10.292], [7.571, 8.419, 9.665], [10.002, 4.083, 14.207], [0.839, 8.565, 0.319], [3.949, 8.573, 8.447], [4.097, 0.324, 11.177], [13.53, 12.042, 8.728], [9.435, 14.584, 8.798], [13.92, 3.709, 5.661], [10.014, 10.381, 8.064], [3.482, 0.609, 3.796], [5.154, 2.176, 7.03], [10.246, 12.741, 6.489], [11.786, 2.288, 12.813], [9.869, 3.626, 3.588], [12.808, 5.822, 1.598], [2.956, 3.99, 11.857], [5.613, 4.354, 10.441], [6.499, 13.748, 14.145], [1.41, 4.509, 2.965], [12.693, 1.279, 8.54], [6.648, 11.55, 10.852], [6.657, 5.931, 6.571], [7.808, 0.404, 4.359], [4.579, 12.078, 3.456], [1.2, 12.078, 1.653], [12.516, 13.648, 0.779], [6.482, 8.236, 2.234], [13.782, 6.462, 5.028], [0.095, 6.718, 13.532], [8.167, 0.741, 11.055], [1.802, 2.684, 7.961], [8.989, 2.701, 7.566], [4.421, 5.923, 0.179], [2.613, 12.034, 10.103], [0.33, 11.95, 12.981], [3.912, 12.783, 13.998], [3.337, 7.994, 4.633], [15.077, 0.296, 1.074], [14.17, 0.736, 11.381], [0.843, 0.625, 13.571], [10.715, 0.082, 4.472], [10.794, 11.326, 0.901], [2.439, 5.558, 7.695], [3.89, 1.235, 0.203], [0.626, 3.604, 13.709], [11.677, 8.412, 11.081], [13.654, 2.611, 1.639], [5.617, 13.746, 7.459], [7.078, 9.921, 6.077], [10.934, 12.654, 12.476], [1.656, 14.842, 8.455], [9.444, 4.808, 10.415], [12.53, 5.989, 14.005], [10.951, 7.654, 2.446], [5.798, 3.963, 2.942], [3.437, 7.755, 12.589], [10.91, 11.253, 3.816], [9.062, 0.283, 0.711], [8.034, 7.081, 13.495], [14.015, 14.696, 4.628]]}}, "run_times": ["melt and quench on a learned NEP in LAMMPS, and an anneal on PET-MAD-S 1.6, 6 runs (100 atoms): 960 to 1,313 s each on 4 vCPUs (AMD EPYC).", "r²SCAN+rVV10 relaxation in VASP, 6 runs (100 atoms): 954 to 2,750 s each on 16 vCPUs (AMD EPYC).", "r²SCAN response to a field in VASP, 3 runs (100 atoms): 1,916 to 4,099 s each on 16 vCPUs (AMD EPYC, Intel Xeon).", "r²SCAN+rVV10 force constants in VASP, 3 runs (100 atoms): 589 to 774 s each on 16 vCPUs (AMD EPYC).", "r²SCAN+rVV10 elastic constants in VASP, 6 runs (100 atoms): 1,009 to 2,078 s each on 16 vCPUs (AMD EPYC).", "HSE06 levels in VASP, 4 runs (100 atoms): 193 to 255 s each on 16 vCPUs (AMD EPYC).", "r²SCAN optical spectrum in VASP, 4 runs (100 atoms): 494 to 1,136 s each on 16 vCPUs (AMD EPYC, Intel Xeon).", "r²SCAN response to a field in VASP, with no result: 8,028 s on 16 vCPUs (AMD EPYC)."]}